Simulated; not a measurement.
{"formula": "Mn3O5", "space_group": "P-1", "property": "Bader charges", "method": {"name": "r²SCAN+U (U = 1.7 eV on Mn), with Bader's analysis of the density", "program": "our DFT code", "known_error": "In our tests on over 100 crystals, our DFT code's and VASP's mean charges of an element differed by 0.01 e in the median, and by about 0.3 e at most, in perchlorates, where our DFT code's match a calculation with all the electrons."}, "notes": ["Sites are numbered by element in the order of the structure's list, and are given only where an element's atoms differ by 0.05 e or more.", "A Bader charge is not an oxidation state: in a salt it's usually smaller, and in an alloy it also counts how the atoms share the space.", "Our own script averages the atoms' charges, and gives any maximum of the density on a bond between two like atoms of a non-metal or metalloid to those atoms.", "Electrons between the atoms, as in an electride, count as an atom's unless the density has a maximum there.", "The remaining notes are on the crystal's structure and ground state.", "r²SCAN+U can choose the wrong magnetic order, or give one to a crystal that really has none."], "caution": "The crystal's structure or ground state is in some doubt; see the notes after the results.", "structure": {"cell": {"a": 5.017, "b": 5.43, "c": 7.297, "alpha": 108.8, "beta": 93.47, "gamma": 115.31}, "sites": [["Mn", "1a", 0, 0, 0], ["Mn", "1b", 0, 0, 0.5], ["Mn", "2i", 0.3713, 0.7635, 0.2885], ["Mn", "2i", 0.3734, 0.7326, 0.7822], ["O", "2i", 0.0199, 0.3678, 0.6571], ["O", "2i", 0.2122, 0.9975, 0.7348], ["O", "2i", 0.2684, 0.8572, 0.0686], ["O", "2i", 0.3406, 0.3928, 0.1555], ["O", "2i", 0.4059, 0.1644, 0.4551]], "relaxed_in": "r²SCAN+U (U = 1.7 eV on Mn)", "starting_structure": "a guess, made by putting other elements into another crystal's structure, and relaxing or resizing it with learned potentials"}, "values": {"mean_charges_e": {"Mn": 1.89, "O": -1.14}, "charges_of_unlike_sites_e": {"Mn1": 1.83, "Mn2": 1.97, "Mn3": 1.95, "Mn4": 1.83, "O1": -1.12, "O2": -1.14, "O3": -1.17, "O4": -1.12, "O5": -1.12}, "mean_basin_volumes_Å3": {"Mn": 7.6, "O": 12.0}}, "ground_state": {"method": "r²SCAN+U", "program": "our DFT code", "energy_above_hull_meV_per_atom": 38, "magnetic_order": "ferromagnetic", "kind_of_order_is_decided_in_this_method": false}, "notes_on_the_results": {"notes": ["The remaining notes are on the crystal's structure and ground state.", "The crystal's relaxation began in space group C2/c with 16 atoms in the primitive cell, and didn't keep that symmetry.", "The magnetic order is undecided, since the lowest states are too close to rank with confidence.", "The crystal comes out as a metal with its U, which suits insulators: a U favours moments, and an order of charges or orbitals that would open a gap can be missed."]}, "run_times": {"this_property": ["Our DFT code, r²SCAN+U single point with Bader charges (64 atoms, 144 k-points, spin-polarised): 17 min on 32 vCPUs (Intel Xeon)."]}}